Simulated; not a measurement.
{"formula": "BaCa2Ag", "space_group": "Immm", "property": "orbital make-up of the electronic states", "method": {"name": "r²SCAN, with Löwdin's projections of the states", "program": "our DFT code", "known_error": "In our tests on 61 crystals, our DFT code and VASP agreed within 0.05 eV on a centre and 1 point on a share nine times in ten, but another choice of orbitals often changes a share by 10 to 60% of itself, and typically moves a centre by 0.1 eV, or by 0.3 for an early metal's d and 0.7 for a metal's p."}, "notes": ["Our DFT code projects the states on free atoms' orbitals, made orthogonal by Löwdin's method, and our own script averages over energy, so counts and shares are approximate.", "A shell's centre is the mean energy of the middle 80% of its filled states, over all its element's atoms, and its marks are the means around their 10% and 90% points. Its count includes its share of the bonds, so a formally empty shell has one too.", "Energies are from the Fermi level, and states are counted down to −12 eV, or −17 for Ba 5p. A shell may have gaps between its marks, so its centre is a mean and needn't be a level. Weight in a distant band can pull a mark far out, and the centre too.", "Densities of states are of both spins, and are converged to about 5%, except beside narrow peaks and in dips. Those at the Fermi level are averaged over about 0.1 eV, so beside a steep edge they take in its tail.", "The rest of the states lies in shells that aren't named, such as most elements' outer s, or in no orbital, as between the atoms. Most metals' empty p shells aren't projected on, so their neighbours' counts and shares take in part of that weight.", "The empty d shells of Ba and Ca are projected on for the shares, and not for the counts.", "The d shells of Ba and Ca are wide enough to take in part of the neighbours' states, so their weight at the Fermi level can be too high.", "These states are calculated without spin–orbit coupling, which would split Ba 5p."], "structure": {"cell": {"a": 3.885, "b": 6.168, "c": 12.882}, "sites": [["Ba", "2a", 0, 0, 0], ["Ca", "4j", 0.5, 0, 0.3096], ["Ag", "2c", 0.5, 0.5, 0]], "relaxed_in": "r²SCAN", "starting_structure": "a calculated one from the Alexandria database"}, "values": {"filled_shells": {"Ba 5p": {"electrons_per_atom": 6.0, "centre_eV": -14.43, "lower_mark_eV": -14.7, "upper_mark_eV": -14.2}, "Ag 4d": {"electrons_per_atom": 9.9, "centre_eV": -4.9, "lower_mark_eV": -5.1, "upper_mark_eV": -4.7}}, "states_at_the_fermi_level_per_eV_per_atom": 0.92, "mean_states_per_eV_per_atom_in_ranges_from_the_fermi_level": {"−1.5 to 0 eV": 0.63, "−0.3 to 0 eV": 0.86, "0 to 0.3 eV": 1.05, "0 to 1.5 eV": 1.13}, "shares_at_the_fermi_level_percent": {"Ca 3d": 37, "Ba 5d": 33, "Ag 4d": 1, "the rest": 29}, "states_at_the_fermi_level_per_eV_per_atom_of_its_element": {"Ba 5d": 1.23, "Ca 3d": 0.68, "Ag 4d": 0.031}}, "ground_state": {"method": "r²SCAN", "program": "our DFT code", "energy_above_hull_meV_per_atom": 62, "magnetic_order": "none"}, "notes_on_the_results": {"notes": ["Within 1.5 eV of the Fermi level the density of states, per eV and atom and averaged over about 0.1 eV, is highest (1.52) at +0.75 eV. Within 1.5 eV of the Fermi level it is lowest (0.38) at the lower end of that range.", "The remaining notes are on the crystal's structure and ground state.", "Another structure of this formula, one from Alexandria in space group Cmcm, lies 28 meV per atom below the crystal."]}, "run_times": {"this_property": ["Our DFT code, r²SCAN single point with density of states, 2 runs (4 atoms, 10×10×10 k-mesh, 18×18×18 k-mesh for the density of states): 33 to 40 s each on 16 vCPUs (Intel Xeon).", "Of these, the runs added for the analysis of the shells (methods run: r²SCAN) used 11 vCPU-minutes.", "Of these, the runs added for the analysis of the Fermi level (methods run: r²SCAN) used 8.8 vCPU-minutes.", "A calculation may also rest on runs that weren't added for it."]}}